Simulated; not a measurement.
{"formula": "BaSe", "space_group": "Fm-3m", "property": "the elastic constants, and the bulk, shear and Young's moduli", "method": {"name": "small strains, starting from the crystal as relaxed in vdW-DF3-opt2", "program": "VASP 6.6.1", "run_in": "vdW-DF3-opt2", "as_run": ["VASP strained the relaxed crystal, in vdW-DF3-opt2."], "in_general": "The cell is strained slightly along each independent direction, its atoms are relaxed, and the elastic constants are read from the stresses, in the ground state's own method and magnetic order. The moduli are Hill's means for a dense polycrystal at 0 K. They say how a perfect crystal gives at first, and nothing of when it yields or breaks. Our DFT code, VASP or ABINIT gives the forces and stresses, and our own scripts fit the constants to them. Outside our DFT code they also relax the atoms, and they correct VASP's stress for its cutoff."}, "notes": ["VASP strained the relaxed crystal, in vdW-DF3-opt2."], "structure": {"cell": {"a": 6.585}, "sites": [["Ba", "4a", 0, 0, 0], ["Se", "4b", 0.5, 0.5, 0.5]], "relaxed_in": "vdW-DF3-opt2", "starting_structure": "a measured one from the Crystallography Open Database"}, "values": {"bulk_modulus_in_GPa": 40, "shear_modulus_in_GPa": 23, "Young's_modulus_in_GPa": 58}, "notes_on_the_results": {"notes": ["Elastic constants in GPa (atoms relaxed under strains of about 1%): C₁₁ = 94.6, C₁₂ = 12.4, C₄₄ = 15.1.", "A polycrystal, by Hill's mean: bulk modulus 39.8 GPa, shear modulus 22.8 GPa, Young's modulus 57.5 GPa, Poisson's ratio 0.26."]}, "run_times": {"this_calculation": ["The learned potential PET-OMat, finite-difference Hessian to precondition DFT's relaxation, 2 runs (2 atoms): 1 s each on 4 vCPUs (AMD EPYC).", "VASP, vdW-DF3-opt2 relaxation in a fixed cell for the elastic constants, 2 runs (2 atoms, 7×7×7 k-mesh, 1 step): 19 to 29 s each on 16 vCPUs.", "Together these used 13 vCPU-minutes."]}}